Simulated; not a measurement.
{"formula": "Y11Co4Zn9", "space_group": "Cmmm", "property": "electric field gradients and quadrupole couplings", "method": {"name": "r²SCAN", "program": "dft", "known_error": "In our tests on 74 crystals, none a known magnet or with a U, 83 quadrupole couplings lay typically 10% from the measured ones, but small ones can be far off, and in four salts with nearly degenerate d orbitals Fe's Mössbauer splittings were mostly 1.6 to 3 times too large."}, "notes": ["The gradients are for atoms at rest. Vzz is the tensor's principal value of largest size. A coupling is the size of eQVzz/h, for the isotope's tabulated quadrupole moment Q (Stone, IAEA, INDC(NDS)-0833, 2021). A site's number counts its element's sites in the structure's order.", "The gradients are those of the magnetic state, whose order, uneven filling of the orbitals or slight distortion can give a site a gradient or an asymmetry that the structure's symmetry forbids. Where it makes a site's atoms differ, the largest is given. An NQR line leaves out the hyperfine field of that order, which would split it.", "The remaining notes are on the crystal's structure and ground state.", "r²SCAN puts the magnetic metals Cr, Fe and Co too low in energy beside many of their compounds, so one that has been made can seem unstable, most of all where that element is among its competing phases.", "r²SCAN can give a metal moments that are too large, or that the real one lacks, and can choose the wrong order."], "structure": {"cell": {"a": 13.742, "b": 20.59, "c": 3.583}, "sites": [["Y", "2a", 0, 0, 0], ["Y", "4g", 0.2865, 0, 0], ["Y", "4i", 0, 0.1684, 0], ["Y", "4i", 0, 0.3619, 0], ["Y", "8p", 0.2494, 0.1672, 0], ["Co", "8q", 0.1374, 0.4096, 0.5], ["Zn", "2c", 0.5, 0, 0.5], ["Zn", "8q", 0.1056, 0.2631, 0.5], ["Zn", "8q", 0.14, 0.0739, 0.5]], "relaxed_in": "r²SCAN", "starting_structure": "a calculated one from the Alexandria database"}, "values": {"sites": {"Y1": {"Vzz_1e21_V_per_m2": 6.03, "asymmetry": 0.3}, "Y2": {"Vzz_1e21_V_per_m2": 2.63, "asymmetry": 0.0}, "Y3": {"Vzz_1e21_V_per_m2": 2.49, "asymmetry": 0.11}, "Y4": {"Vzz_1e21_V_per_m2": 2.38, "asymmetry": 0.05}, "Y5": {"Vzz_1e21_V_per_m2": 2.67, "asymmetry": 0.27}, "Co": {"Vzz_1e21_V_per_m2": -2.88, "asymmetry": 0.75, "Vzz_axis": "towards a neighbouring Zn", "isotope": "59Co", "quadrupole_coupling_size_MHz": 29.3, "highest_NQR_line_MHz": 5.9}, "Zn1": {"Vzz_1e21_V_per_m2": 8.77, "asymmetry": 0.07, "isotope": "67Zn", "quadrupole_coupling_size_MHz": 25.9, "highest_NQR_line_MHz": 7.75}, "Zn2": {"Vzz_1e21_V_per_m2": 2.12, "asymmetry": 0.34, "isotope": "67Zn", "quadrupole_coupling_size_MHz": 6.24, "highest_NQR_line_MHz": 1.83}, "Zn3": {"Vzz_1e21_V_per_m2": 1.27, "asymmetry": 0.77, "isotope": "67Zn", "quadrupole_coupling_size_MHz": 3.74, "highest_NQR_line_MHz": 1.03}}}, "ground_state": {"method": "r²SCAN", "program": "dft", "energy_above_hull_meV_per_atom": 42, "magnetic_order": "ferromagnetic"}, "notes_on_the_results": {"notes": ["By Löwdin's projections, Co's d orbitals hold 7.89 electrons, and dxy + dx²−y² − (dxz + dyz)/2 − dz² is 0.00, with z along the axis of Vzz. These counts move charge from anions to cations, so they compare only between sites with like neighbours, and to about 0.03 electron. A positive imbalance makes Vzz more positive, but uneven p orbitals, which aren't counted, often outweigh it.", "At Y1, Y2, Y3, Y4, Y5, Zn1, Zn2 and Zn3, a coarser mesh of k-points may change the gradient by up to a quarter, or by 0.04 × 10²¹ V/m² where it is small."]}, "run_times": {"this_property": ["r²SCAN single point with electric field gradients, 2 runs (24 atoms, spin-polarised): 71 s (168 k-points) and 4.6 min (432 k-points) on 16 vCPUs.", "r²SCAN single point (24 atoms, 168 k-points, spin-polarised): 87 s on 16 vCPUs (AMD EPYC).", "Together these used 1.9 vCPU-hours."]}}